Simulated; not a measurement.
{"formula": "BiSnSe", "space_group": "R3m", "property": "plasma frequency and Fermi velocity", "method": {"name": "r²SCAN+rVV10", "program": "The DFT code and BoltzTraP2 26.3.1", "known_error": "In our tests on 28 metals, its plasma frequencies missed the measured ones by 13% in the median and were mostly too high, most of all in the magnets Fe and FeSn, at 1.7 and 2.6 times the measured."}, "notes": ["BoltzTraP2 interpolated the bands from 910 irreducible k-points. The sums over the Fermi surface are at 300 K, without spin–orbit coupling. The plasma frequency is Drude's, unscreened. All electrons are taken to have one mean free path λ, which isn't calculated. Correlations that make electrons heavier are left out."], "caution": "Some of these results are doubtful; see the notes after them.", "values": {"plasma_frequency_eV": 1.06, "rms_fermi_velocity_1e5_m_per_s": 3.39, "resistivity_times_mean_free_path_1e-16_ohm_m2": 165, "lowest_plasma_frequency_eV": 1.05, "highest_plasma_frequency_eV": 1.08, "resistivity_times_mean_free_path_along_best_axis_1e-16_ohm_m2": 155, "resistivity_times_mean_free_path_along_worst_axis_1e-16_ohm_m2": 188}, "structure": {"cell": {"a": 4.211, "c": 36.465}, "sites": [["Bi", "3a", 0, 0, 0], ["Bi", "3a", 0, 0, 0.2848], ["Sn", "3a", 0, 0, 0.4082], ["Sn", "3a", 0, 0, 0.843], ["Se", "3a", 0, 0, 0.1151], ["Se", "3a", 0, 0, 0.5483]], "relaxed_in": "r²SCAN+rVV10", "starting_structure": "a calculated one from the Alexandria database"}, "ground_state": {"method": "r²SCAN+rVV10", "program": "dft", "energy_above_hull_meV_per_atom": 87, "magnetic_order": "none"}, "notes_on_the_results": {"notes": ["The plasma frequency is 1.05 eV in the ab plane and 1.08 along c, with a root mean square of 1.06. On their own k-mesh, these sums have 0.12 states per eV and atom at the Fermi level.", "The resistivity times λ is 155 × 10⁻¹⁶ Ω m² in the ab plane and 188 along c, with a harmonic mean of 165.", "In this method it has few carriers, whose number rests on a slight overlap of the bands, so these figures are only rough.", "The remaining notes are on the crystal's structure and ground state.", "The ground state's bands, in r²SCAN+rVV10, touch or overlap only slightly, and that functional can close a real gap.", "Spin–orbit coupling takes the ground state's density of states at the Fermi level from 0.10 to 0.20 per eV per atom."]}, "run_times": {"this_property": ["r²SCAN+rVV10 single point with band energies (6 atoms, 338 k-points, bands at 49 k-points): 39 s on 4 vCPUs (Intel Xeon).", "r²SCAN+rVV10 single point with band energies, 6 runs (6 atoms, 338 k-points): from 19 s (bands at 130 k-points) to 60 s (bands at 910 k-points) on 16 vCPUs (Intel Xeon), summing to 3.7 min.", "BoltzTraP2, band interpolation and Boltzmann transport, 4 runs (6 atoms, 4 bands): from 4 s (49 irreducible k-points) to 10 s (910 irreducible k-points) on 4 vCPUs (AMD EPYC), summing to 24 s.", "Together these used 63 vCPU-minutes."]}}